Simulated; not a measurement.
{"property": "XPS core-level shifts at a defect", "host": "tetragonal SrTiO₃", "formula": "SrTiO3", "space_group": "I4/mcm", "defect": "Al on a site of Ti next to Nb on a site of Ti", "symbol": "Al_Ti–Nb_Ti(0)", "charge": 0, "series": ["Core-level shifts of Nb in tetragonal SrTiO₃", "Core-level shifts of Al in tetragonal SrTiO₃", "Core-level shifts of the host's atoms around a guest on a site of Ti next to Nb on a site of Ti in tetragonal SrTiO₃"], "method": "Every value is calculated by DFT, and not measured, in the plane-wave PAW program VASP 6.6.1. The cell has 130 sites, on a lattice from r²SCAN in our DFT code, with one mean-value k-point, a cutoff of 410 eV and the PAW files Al_GW, Nb_sv, O, Sr_sv and Ti_sv. The start is the lowest state of this charge in an earlier search of many sites, shapes and spins, in r²SCAN and HSE06. Its relaxation is in the meta-GGA r²SCAN, as a closed shell. That state's bonds, charges and core levels are used to choose at most three atoms, within 5.5 Å of the defect. On that structure, r²SCAN, the screened hybrid HSE06 and the GGA PBEsol give each one's binding energy as the difference of two total energies (ΔSCF), without and with a whole core hole. Its electron leaves the cell, the valence electrons relax, and the atoms and the other core electrons are held. The hole has no spin, and there is no spin–orbit coupling. Such an energy holds a constant of the PAW file, so only its shift is given, from a reference in the same supercell. Our own code aligns each cell with the perfect one by its far atoms' core levels, and takes out the potential of a charged defect's images, as Kumagai and Oba's point charges (Phys. Rev. B 89, 195205) in the crystal's calculated static permittivity. Bader charges are from critic2, with the smooth valence density summed in the whole density's basins, so they can differ from all-electron ones. The warm-ups start from neutral atoms' density, which in a charged cell draws a harmless warning from VASP's mixer (BRMIX).", "definitions": "A positive shift is to a higher binding energy. It's that between two peaks of one sample, with one Fermi level, in the limit of few defects. A defect that moves the Fermi level also moves all the peaks together, which isn't counted. A charged defect's own potential is counted, with no screening by free carriers or by a nearby defect of the other sign. The initial-state part is from the Kohn–Sham core level in the ground state, and the screening part is the rest, which is negative where the electrons screen the hole better than at the reference. The final state is the one that an SCF with a closed shell reached, and there are no satellites, widths or intensities. Few atoms lie beside a dilute defect, so a shift doesn't show that its peak could be seen. A small v is a vacancy.", "lab_check": "This method missed its lab check, whose mark was a mean miss of 25%. On 36 shifts of a host's atom with one or two known bonds changed, r²SCAN's mean miss was 0.63 eV, or 56% of the measured shifts' mean size (59% in HSE06 and 52% in PBEsol). Of the 34 that were measured at 0.3 eV or more, it gave 33 the right sign and 1 almost no shift, but it gave the smaller shift of Si–H in silicon the wrong sign. All are lines of O, C, Si, Ge or As, so no metal's line was checked, and none was measured at a lone defect in a bulk crystal. They are of the same bond at a surface, at an interface or in a film, where its strain, screening and charge differ. Our shift was too large in 13 of the 14 where our defect was charged (mostly O–H), and too small in 15 of the 22 where it was neutral. On 6 shifts between two forms of a guest, mostly in heavily doped or implanted samples, r²SCAN's mean miss was 2.55 eV (89%), with every sign right. Most of that miss is from two shifts in SiO₂ between forms of opposite charge, which it made about 2.5 times too large.", "known_error": "In our tests in r²SCAN, a cell about twice as large moved 35 shifts at 16 charged defects by a mean 0.02 eV (1.5% of their mean size) and at most 0.08, and 12 shifts at 6 neutral ones by a mean 0.04 eV (6%) and at most 0.15, at a deep defect in silicon. A cutoff of 600 eV with harder PAW files for the light elements moved 20 shifts by a mean 0.01 eV (0.7%). Like atoms' core levels in the perfect cells differ by up to 0.04 eV, and mostly by under 0.01, so a shift of under 0.1 eV means little. Searching 61 defects again, with three times the random moves, found a lower state at 7 of their 183 stable charges (4%).", "notes": ["In our tests on a few gas molecules, the frozen core of this PAW file for Al put two Al 2p shifts a mean 0.15 eV (12%) off all-electron ΔSCF's in PySCF."], "lines": [{"line": "Nb 3d", "atom": "Nb1", "which": "the defect's own Nb", "neighbours_in_r²SCAN": "6 O at 1.96 to 1.99 Å", "Bader_charge_in_r²SCAN_e": 2.78, "against": "the line of Nb_Ti(+1) in the same crystal", "shift_eV": {"r²SCAN": -0.01, "HSE06": -0.02, "PBEsol": 0.0}, "agreement_between_methods": "The three methods agree that it's within 0.1 eV of zero. They span 0.02 eV.", "parts_in_r²SCAN_eV": {"initial_state": -0.02, "screening": 0.01}, "alignment_and_images_included_in_r²SCAN_eV": -0.05, "reference_sites_in_r²SCAN": [{"neighbours": "6 O at 1.96 to 1.98 Å", "Bader_charge_e": 2.79}]}, {"line": "Al 2p", "atom": "Al2", "which": "the defect's own Al", "neighbours_in_r²SCAN": "6 O at 1.92 to 1.93 Å", "Bader_charge_in_r²SCAN_e": 2.52, "against": "the line of Al_Ti(-1) in the same crystal", "shift_eV": {"r²SCAN": 0.01, "HSE06": 0.01, "PBEsol": 0.0}, "agreement_between_methods": "The three methods agree that it's within 0.1 eV of zero. They span 0.01 eV.", "parts_in_r²SCAN_eV": {"initial_state": -0.01, "screening": 0.02}, "alignment_and_images_included_in_r²SCAN_eV": 0.07, "reference_sites_in_r²SCAN": [{"neighbours": "6 O at 1.92 to 1.94 Å", "Bader_charge_e": 2.52}]}, {"line": "O 1s", "atom": "O3", "which": "the O whose bonds the defect changes most, or one of several such, which is on or near a site of its own, 1.9 Å from the nearest part of the defect", "neighbours_in_r²SCAN": "1 Al at 1.92 Å, 1 Nb at 1.96 Å and 4 Sr at 2.74 to 2.82 Å", "Bader_charge_in_r²SCAN_e": -1.41, "against": "the line of O on the same kind of site in the perfect crystal", "shift_eV": {"r²SCAN": 0.32, "HSE06": 0.29, "PBEsol": 0.31}, "shift_from_the_mean_line_of_all_its_sites_eV": {"r²SCAN": 0.32, "HSE06": 0.3, "PBEsol": 0.32}, "agreement_between_methods": "The three methods agree on the sign. They span 0.03 eV, or 10% of their mean size.", "parts_in_r²SCAN_eV": {"initial_state": 0.06, "screening": 0.26}, "alignment_and_images_included_in_r²SCAN_eV": 0.02, "reference_sites_in_r²SCAN": [{"share": 0.67, "neighbours": "2 Ti at 1.96 Å and 4 Sr at 2.67 to 2.85 Å", "Bader_charge_e": -1.31, "shift_from_the_mean_eV": 0.0}, {"is_this_atom's": true, "share": 0.33, "neighbours": "2 Ti at 1.96 Å and 4 Sr at 2.76 Å", "Bader_charge_e": -1.31, "shift_from_the_mean_eV": 0.01}]}], "structure_in_r²SCAN": {"shape": "One Nb lies on a 6-fold site of Ti, with 6 O at 1.96 to 1.99 Å. One Al lies on a 6-fold site of Ti, with 6 O at 1.92 to 1.93 Å. Those two atoms are 3.88 Å apart.", "largest_force_eV_per_Å": 0.03, "triplet_above_the_closed_shell_at_this_structure_and_k_point_eV": 2.61, "nearest_and_most_shifted_atoms": {"columns": "atom, x, y and z (Å from the defect's middle), Bader charge (e), and initial-state shift (eV; Al 2p, Nb 3d, O 1s and Sr 3d) from its own site in the perfect crystal, or for one of the defect's own atoms from its reference", "rows": ["Nb1 0.003 0.003 1.940 +2.78 -0.02", "Al2 -0.003 -0.002 -1.940 +2.52 -0.01", "O3 -0.009 -0.043 -0.022 -1.41 +0.06", "O4 0.013 0.034 -3.860 -1.41 -0.16", "O5 -1.408 -1.313 -1.965 -1.41 -0.18", "O6 -1.315 1.405 -1.915 -1.41 -0.21", "O7 1.404 1.312 -1.900 -1.41 -0.17", "O8 1.313 -1.411 -1.950 -1.41 -0.19", "O9 1.302 1.471 1.925 -1.31 +0.18", "O10 -1.475 1.297 1.944 -1.31 +0.23", "O11 -1.289 -1.480 2.012 -1.31 +0.20", "O12 1.484 -1.295 1.995 -1.31 +0.21", "O13 0.016 0.054 3.932 -1.32 +0.12", "Sr14 -0.008 2.734 -3.857 +1.62 -0.02", "Sr15 2.736 -0.004 -3.854 +1.62 -0.01", "Sr16 -0.016 -2.749 -3.859 +1.62 -0.01"]}, "references": {"Al_Ti(-1)": "One Al lies on a 6-fold site of Ti, with 6 O at 1.92 to 1.94 Å.", "Nb_Ti(+1)": "One Nb lies on a 6-fold site of Ti, with 6 O at 1.96 to 1.98 Å."}, "primitive_cell_Å": ["-5.5178 0.0000 0.0000", "0.0000 -5.5178 0.0000", "2.7589 2.7589 3.9129"], "supercell_matrix": [[-2, 1, 0], [-1, -1, 1], [2, 1, 3]], "nearest_image_Å": 12.3}, "run_times": ["r²SCAN relaxation in VASP, with core levels and a triplet's single point, 3 runs (130 atoms): 1,062 to 1,420 s each on 16 vCPUs (AMD EPYC, Intel Xeon).", "r²SCAN relaxation of the perfect cell in VASP, with core levels and Bader charges (130 atoms): 259 s on 16 vCPUs (AMD EPYC).", "r²SCAN single point in VASP, and its Bader charges in critic2, 4 runs (130 atoms): 247 to 336 s each on 16 vCPUs (AMD EPYC).", "r²SCAN single points without a core hole and with each, in VASP, from a semilocal warm-up, 4 runs (130 atoms): 375 to 885 s each on 16 vCPUs (AMD EPYC, Intel Xeon).", "HSE06 single point without a core hole, in VASP, from a semilocal warm-up, 4 runs (130 atoms): 1,123 to 1,361 s each on 16 vCPUs (AMD EPYC).", "HSE06 single point with a core hole, in VASP, from a semilocal warm-up, 7 runs (130 atoms): 864 to 1,282 s each on 16 vCPUs (AMD EPYC, Intel Xeon).", "PBEsol single points without a core hole and with each, in VASP, from a semilocal warm-up, 4 runs (130 atoms): 182 to 384 s each on 16 vCPUs (AMD EPYC).", "PBEsol single point without a core hole, in VASP, from a semilocal warm-up (130 atoms): 203 s on 16 vCPUs (AMD EPYC)."]}